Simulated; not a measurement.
{"formula": "CaAl2O4", "space_group": "P2_1/c", "property": "point defect", "of": {"defect": "La on Ca's site", "site": ["Ca", "4e", 0.0008, 0.2141, 0.128]}, "method": {"name": "r²SCAN supercell at one k-point, searched from several starting structures in PBEsol, corrected for its size, and set against HSE06's band edges", "program": "VASP 6.6.1, with our DFT code for the band edges and the permittivity, and pydefect 0.10.1 for the correction", "known_error": "Twenty donors' levels were 0.15 eV from measured ones on average, but the seven deeper than 0.1 eV were 0.4 off and the worst 1.4; formation energies were 0.5 eV off for Schottky and Frenkel pairs, nearly all in halides, and a like calculation of neutral oxygen vacancies was 0.8 eV off."}, "notes": ["The remaining notes are on the crystal's structure and ground state.", "The measured crystal that matches it was made under high pressure, and may be only metastable at normal pressure.", "A real form can lie above another if it is made at high pressure or temperature. DFT can also misrank two forms, as r²SCAN puts rutile above anatase, and hcp Co above bcc.", "The gap in r²SCAN is typically 20 to 30% too narrow, by our tests."], "caution": "Some of these results are doubtful; see the notes after them.", "structure": {"cell": {"a": 7.937, "b": 8.604, "c": 10.274, "beta": 94.99}, "sites": [["Ca", "4e", 0.0008, 0.2141, 0.128], ["Ca", "4e", 0.4653, 0.2413, 0.1461], ["Al", "4e", 0.1787, 0.5559, 0.1388], ["Al", "4e", 0.2255, 0.0591, 0.3682], ["Al", "4e", 0.2934, 0.6081, 0.6162], ["Al", "4e", 0.304, 0.0976, 0.8901], ["O", "4e", 0.0212, 0.5156, 0.8301], ["O", "4e", 0.151, 0.7424, 0.0726], ["O", "4e", 0.2147, 0.0654, 0.0393], ["O", "4e", 0.23, 0.2442, 0.2921], ["O", "4e", 0.2712, 0.0777, 0.5376], ["O", "4e", 0.2844, 0.5752, 0.2974], ["O", "4e", 0.3495, 0.5665, 0.7824], ["O", "4e", 0.4886, 0.6578, 0.5612]], "relaxed_in": "r²SCAN", "starting_structure": "a measured one from the Crystallography Open Database"}, "values": {"host_band_gap_eV": 6.26, "stable_charges": [1, 0], "further_charges_may_be_stable": true, "transition_levels": [{"charges": "+1/0", "above_valence_band_eV": null, "below_conduction_band_eV": null}], "formation_energy_with_fermi_level_at_valence_band_top_eV": {"+1": -4.29, "0": null}, "formation_energy_with_fermi_level_in_mid_gap_eV": -1.16, "growth_for_these_energies": {"favours_the_defect": "most", "chemical_potentials_from_elements_at_0_K_eV": {"La": -1.61, "Ca": -1.17}, "in_equilibrium_with": ["solid CaAl₄O₇ from the Materials Project", "solid LaAl₃ from the Materials Project", "solid LaAlO₃ from the Materials Project"]}, "unpaired_electrons": {"+1": 0, "0": 1}}, "ground_state": {"method": "r²SCAN", "program": "our DFT code", "energy_above_hull_meV_per_atom": 10, "magnetic_order": "none"}, "notes_on_the_results": {"notes": ["Charges from +1 to −1 were calculated, in a supercell of 112 atoms whose images lie 11.7 Å apart. There, at one mean-value k-point, away from Γ, VASP relaxed ten defect structures with PBEsol, and then, with r²SCAN, the best at each charge that the defect held. A relaxation stops, often at its first step in the second functional, once it is predicted to gain under 4 meV more in the first or 8 meV in the second, and that gain is counted. One that runs out of steps may have up to 50 meV left. The size correction (after Kumagai and Oba) uses a static permittivity of 7.9 to 11.0 by axis. Of two sites it is on the one that is lowest at a charge of +1, by 0.06 eV in PBEsol. Its other charges were started only there, and on another site its levels may differ.", "Aligned by the mean electrostatic potential, HSE06's valence-band top lies 0.82 eV below r²SCAN's, and its conduction-band bottom 0.19 eV above r²SCAN's, whose gap is 5.26 eV with the supercell's settings. Unless it is said below, a deep level stays put while those edges move, so its depth changes by that edge's shift.", "It isn't known whether the defect can turn negative.", "At a charge of +1, it has 6 O at 2.39 to 2.72 Å, where Ca had 6 O at 2.33 to 2.86 Å. At a charge of 0 the defect has the localised electron. 99% of its orbital is on one La. The La's 10 bonds to O, of 2.39 to 3.38 Å, change by between −0.09 and +0.16 Å.", "The following capture's numbers are only for information, and aren't settled, since the energy of one of its two charges isn't. At a charge of 0 the defect can capture a hole from the valence-band top, which frees 4.90 eV. The atoms then move, by 2.4 amu^½ Å in mass-weighted distance, and give 1.16 eV to phonons, so the emission peaks at 3.73 eV. Of that relaxation, 0.43 eV is the correction for the cell's size, mostly for the ions' polarisation beyond it. The motion and its forces are only those within the cell. By the forces that set off that motion, the phonons' mean energy is 64 meV, and so the Huang–Rhys factor is 18. That makes the band 0.64 eV wide at half its height in the cold, and 0.70 eV at 300 K. The two states' parabolas cross 3.0 eV up, which is the classical barrier to capture without light. Any error in HSE06's gap passes into these energies.", "Where La has a partly filled d or f shell, its levels are less sure, since r²SCAN misplaces such a shell. At a charge of −1 the extra electrons spread widely from each of the search's usual starting structures that settled in PBEsol, whose conduction band lies too low. So four distorted starting structures were relaxed again at a k-point where that band lies 0.62 eV higher. The lowest structure that kept those electrons localised was relaxed in r²SCAN at the usual k-point, and kept them there too.", "At a charge of 0 the electron settles on La, whose empty 4f levels r²SCAN puts too low, so that charge's energy and levels aren't settled.", "These numbers aren't settled, and are only for information. With the Fermi level at the valence-band top, the formation energy came out at 0.60 eV at a charge of 0. A localised carrier's energy is from an orbital of the distorted cell without it, and moves with its band edge from r²SCAN to HSE06. Counted from the valence-band top, the runs put the level (+1/0) at 4.89 eV.", "With the Fermi level at the valence-band top, the formation energy is 8.00 eV at a charge of −1. By these runs that charge is never stable, and in a larger cell the defect may not keep it.", "O₂ is taken as no richer than at 1000 K and 1 bar, and all else is at 0 K. With the Fermi level less than 4.29 eV above the valence-band top its energy is below zero, so it would form until it had pushed the Fermi level back.", "Only the nearest neighbours are listed, so longer bonds may be left out. HSE06 often makes so wide a gap too narrow, by a few tenths of an eV or, in the widest, by over 2 eV, so levels may lie further from one edge or both than is given, and one just inside the true gap may be missed. The edges' error also passes into the formation energies of charged states, and of those with a shallow or localised carrier.", "The remaining notes are on the crystal's structure and ground state.", "The crystal lies 10 meV per atom above another structure of this formula, one from the Materials Project in space group P2_1/m."]}, "run_times": {"this_property": ["Our DFT code, r²SCAN single point (56 atoms, 18 k-points): 10 s on 16 vCPUs (AMD EPYC).", "Our DFT code, HSE06 single point with band energies (56 atoms, 8 k-points, bands at 2 k-points): 3.9 min on 16 vCPUs (AMD EPYC).", "Our DFT code, r²SCAN single point with band energies (56 atoms, 36 k-points, bands at 4 k-points): 15 s on 16 vCPUs (AMD EPYC).", "Our DFT code, r²SCAN DFPT Γ-point phonons, permittivity and Born charges with their ground state (56 atoms, 18 k-points, further k-points of its own for the field's response): 2.3 min on 16 vCPUs (AMD EPYC).", "pydefect, finite-size charge corrections, 16 runs: 2 to 4 s each on 4 vCPUs, summing to 39 s.", "Its runs, timed or not, include those on the perfect crystal, and any on an element, but not those behind its hull of competing phases."]}}